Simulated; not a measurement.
{"formula": "Ti5Si3", "space_group": "P6_3/mcm", "property": "relaxed structure and ground state", "method": {"name": "BLYP", "program": "dft", "in_general": "The crystal is relaxed with density functional theory in a plane-wave PAW code, using BLYP, a GGA functional, with spin. DFT starts from a learned potential's guess (PET-MAD or PET-OMat) where that lies near the starting structure, and from the starting structure too where the guess goes far. A few collinear magnetic orders are tried wherever a moment survives, and the relaxation keeps the starting symmetry unless such an order lowers it. All this is at 0 K, for perfectly ordered crystals, without zero-point energy, spin–orbit coupling, a Hubbard U or long-range dispersion forces."}, "structure": {"cell": {"a": 7.55, "c": 5.21}, "sites": [["Ti", "4d", "1/3", "2/3", 0], ["Ti", "6g", 0.2522, 0, 0.25], ["Si", "6g", 0.6115, 0, 0.25]], "relaxed_in": "BLYP", "starting_structure": "a measured one from the Crystallography Open Database", "before_relaxation": {"space_group": "P6_3/mcm", "cell": {"a": 7.465, "c": 5.162}, "sites": [["Ti", "4d", "1/3", "2/3", 0], ["Ti", "6g", 0.23, 0, 0.25], ["Si", "6g", 0.6, 0, 0.25]]}}, "values": {"volume_Å3_per_atom": 16.07, "density_g_per_cm3": 4.18, "formation_energy_eV_per_atom": -0.596, "band_gap_eV": 0.0, "magnetic_order": "none"}, "measured": ["Measured at an unlisted temperature: a = 7.465 Å and c = 5.162 Å (Journal of Metals 3, 772, 1951; COD 1541130). The relaxed volume is 3.2% larger. In the measured cell, the relaxed fractional coordinates put every atom within 0.17 Å of its measured place."], "notes_on_the_results": {"notes": ["Relaxed Ti₅Si₃: space group P6_3/mcm, 16 atoms in the primitive cell, 16.07 Å³ per atom, 4.18 g/cm³", "Neighbours: Ti1 has 8 Ti (2 at 2.60 and 6 at 3.15 Å) and 6 Si at 2.67 Å. Ti2 has 5 Si (2 at 2.58, 1 at 2.71 and 2 at 2.80 Å) and 10 Ti (4 at 3.15, 4 at 3.23 and 2 at 3.30 Å). Si has 9 Ti at 2.58 to 2.80 Å. The shortest Si–Si distance is 3.10 Å.", "Formation energy: −0.596 eV per atom, from hcp Ti (space group P6_3/mmc) and Si (space group Fd-3m).", "Magnetism: no moments. No lower state came from starting with parallel or opposed spins.", "Band gap (BLYP): none, so it is a metal. The density of states at the Fermi level, averaged over about 0.1 eV, is 0.62 per eV per atom."]}, "run_times": {"this_calculation": ["BLYP single point, 11 runs (16 atoms): from 8 s (45 k-points, spin-polarised) to 22 s (175 k-points, spin-polarised, light settings) on 4 vCPUs (Intel Xeon), summing to 2.5 min.", "BLYP single point, 2 runs (32 atoms, spin-polarised, light settings): 31 s (100 k-points) and 34 s (126 k-points) on 16 vCPUs (AMD EPYC).", "BLYP relaxation (16 atoms, 200 k-points, 6 steps): 26 s on 4 vCPUs (Intel Xeon).", "BLYP single point with band energies (16 atoms, 216 k-points, bands at 104 k-points): 11 s on 16 vCPUs (AMD EPYC).", "Together these used 32 vCPU-minutes."]}}